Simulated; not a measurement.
{"formula": "Sr3NbAs3O", "space_group": "Pnma", "property": "spin–orbit splittings at the band edges", "method": {"name": "r²SCAN with spin–orbit coupling", "program": "dft", "known_error": "In our tests on 11 semiconductors with no atom heavier than tellurium, r²SCAN's split-off energies were typically 5% under the measured ones (in Carrier and Wei, arXiv:cond-mat/0403409), while its gaps are usually too narrow, and its spin splittings have had only one test against measurement (Sakano et al., arXiv:1205.3005)."}, "notes": ["The bands, and so the gap, were made self-consistent with spin–orbit coupling, with no atom moved.", "The crystal has an inversion, which with time reversal keeps every level twofold, so no band's spins are split.", "Coordinates of k are in the reciprocal axes of the conventional cell.", "The remaining notes are on the crystal's structure and ground state.", "The gap in r²SCAN+rVV10 is typically 20 to 30% too narrow, by our tests."], "values": {"r²SCAN_gap_without_the_coupling_eV": 1.47, "r²SCAN_gap_with_the_coupling_eV": 1.45, "valence_top_at": "near k = (0, 0.25, 0)", "conduction_bottom_at": "near k = (0, 0.33, 0.25)", "valence_spin_splitting_meV": 0, "valence_spin_splitting_coefficient_α_eV_Å": 0, "conduction_spin_splitting_meV": 0, "conduction_spin_splitting_coefficient_α_eV_Å": 0}, "structure": {"cell": {"a": 6.394, "b": 10.693, "c": 12.931}, "sites": [["Sr", "4c", 0.2314, 0.25, 0.1282], ["Sr", "8d", 0.2472, 0.5438, 0.3718], ["Nb", "4c", 0.1572, 0.25, 0.5491], ["As", "4c", 0.2358, 0.25, 0.3642], ["As", "8d", 0.2379, 0.5477, 0.1236], ["O", "4c", 0.3631, 0.25, 0.9453]], "relaxed_in": "r²SCAN+rVV10", "starting_structure": "a guess, made by putting other elements into another crystal's structure, and relaxing or resizing it with learned potentials"}, "ground_state": {"method": "r²SCAN+rVV10", "program": "dft", "energy_above_hull_meV_per_atom": 0, "magnetic_order": "none"}, "notes_on_the_results": {"notes": ["Without the coupling, neither edge is a threefold level that lies clear of the other bands, so no split-off energy is given."]}, "run_times": {"this_property": ["r²SCAN single point (32 atoms, 12 k-points): 28 s on 4 vCPUs (AMD EPYC).", "r²SCAN single point (32 atoms, 54 k-points): 20 s on 16 vCPUs (AMD EPYC).", "r²SCAN single point with band energies, 5 runs (32 atoms, 12 k-points): from 16 s (bands at 10 k-points) to 43 s (bands at 41 k-points) on 16 vCPUs (AMD EPYC), summing to 2.0 min.", "r²SCAN+SOC single point with band energies (32 atoms, 12 k-points, with a search for the band edges over many further k-points): 46 s on 16 vCPUs (AMD EPYC).", "Together these used 52 vCPU-minutes."]}}